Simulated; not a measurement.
{"property": "adsorption energy", "adsorbate": "CO", "adsorbate_name": "carbon monoxide", "adsorbate_formula": "CO", "surface": "bare MgO(100)", "series": ["Adsorption of light diatomic gases on bare MgO(100), changing the molecule", "Adsorption of CO on bare oxides, changing the oxide"], "definition": "The energy of the slab with one adsorbate, less those of the relaxed clean slab and the free adsorbate, so that a negative one means binding. It has no zero-point, thermal or spin–orbit term.", "method": "Plane-wave PAW DFT, with a dipole correction and Gaussian smearing of 0.01 eV, extrapolated to none. r²SCAN+rVV10 relaxed the slabs at a cutoff of 570 eV with the Γ point. rev-vdW-DF2, RPBE-D3, HSE06-D3 and ωB97M-V are self-consistent single points on those structures, at 510 eV (570 for ωB97M-V). D3 is the dftd3 library's, with zero damping for RPBE and Becke–Johnson damping for HSE06. The free adsorbate is in a box, at Γ. The DFT code's cutoffs are the middle of a smooth edge, and its single points have its search for lower electronic states. The slab's runs have no spin, and that with the adsorbate was tested for a magnetic state.", "slab": "The slab was cut from the bulk crystal, with 3 planes, of which the lowest is held. Its back is bare and relaxed. Its cell has 48 Mg and 48 O, and one adsorbate on one side, which is 0.71 per nm².", "search": "The learned potential PET-MAD with D3 proposed poses from 80 starts and 24 further moves. DFT took a few steps in 10 trials, and went on to relax 4. The search was for the whole molecule, and didn't look for its reactions, whose products may lie much lower. Starts were put in contact, so a barrier may lie between the gas and a structure here.", "known_errors": "Against 25 measured energies of small molecules on bare MgO, TiO₂ and ZnO, r²SCAN+rVV10 passed our check. It missed them by 0.12 eV on average (20% of their mean), always binding too strongly, and changes between like cases by 0.08 eV (23%). The other methods' errors in the energies were 9% in rev-vdW-DF2, 17% in RPBE-D3, 24% in HSE06-D3 and 19% in ωB97M-V. In 76 adsorptions of molecules on silicon and, less often, its oxide and nitride, mostly weak ones, the mean differences from our values corrected to CCSD(T) were 8% (0.05 eV) for r²SCAN+rVV10, 10% for rev-vdW-DF2, 12% for ωB97M-V, 15% for RPBE-D3 and 17% for HSE06-D3. In 70 random cases, two searches that were at least as thorough as this one differed by over 0.05 eV in five (by up to 1.2 eV, or about 50%), and in a sixth only one of them found a minimum with the molecule whole. So a lower structure is missed in a few per cent or more. In 25 cases, 1.3 to 2 times the area moved the energy by 0.02 eV on average (1%), and 0.19 at most. In 27 cases on nine crystalline faces, a slab half as thick again moved it by 0.01 eV on average (1%) and 0.08 at most, but on rutile TiO₂(110) the thickness moved it by up to 0.3 eV (12%).", "adsorption_energy_eV": {"r²SCAN+rVV10": -0.31, "rev-vdW-DF2": -0.25, "RPBE-D3": -0.24, "HSE06-D3": -0.32, "ωB97M-V": -0.23}, "agreement": "The 5 functionals agree on the sign. They span 0.09 eV, or 29% of r²SCAN+rVV10's value.", "in_r²SCAN+rVV10": {"geometry": {"about": "A bond here is a distance within 0.4 Å of the sum of two covalent radii, or 0.3 Å with H.", "binding": "Its C is bonded to 1 Mg of the surface.", "bonds_to_the_surface": {"adsorbate C to surface Mg (which had bonds to 5 O)": {"ang": [2.4], "bond_index_ICOBI": [0.11]}}, "height_of_its_lowest_C_over_the_outermost_Mg_and_O_ang": 2.38, "its_most_changed_bonds_free_and_adsorbed_ang": {"C–O": [[1.126, 1.127]]}, "largest_move_in_the_slab_but_for_H_ang": {"Mg": 0.05}, "shortest_distance_to_its_periodic_images_ang": 11.32}, "parts_of_the_energy_eV": {"straining_the_slab": 0.02, "straining_the_adsorbate": 0.0, "joining_the_two_in_those_shapes": -0.33}, "rVV10's_term_within_the_whole_eV": -0.1, "bader_charges_e": {"net_on_the_adsorbate's_atoms": -0.07, "at_its_closest_bonds_before_and_after": {"adsorbate C": [1.21, 1.13], "surface Mg (which had bonds to 5 O)": [1.74, 1.75]}}, "dipole_of_the_free_adsorbate_debye": 0.18, "shift_of_the_vacuum_level_on_adsorption_eV": -0.03, "vibrations": {"about": "Harmonic and unscaled. The slab is fixed but for atoms bonded to the adsorbate (unless 6.5 or more times as heavy as their partner), so some modes are partly the slab's. The zero-point change is with all of it fixed. The adsorbed list has only modes with over 12% of their kinetic energy on the adsorbate. Modes against the surface are rough, and those under 100 cm⁻¹ aren't listed.", "free_per_cm": [2196], "adsorbed_per_cm": [2176, 242, 236, 125], "change_of_zero_point_energy_on_adsorption_eV": 0.04}, "other_relaxed_structures": [{"binding": "Its O is near enough to the surface's Mg for a long or partial bond.", "closest_bonds": ["adsorbate O to surface Mg (which had bonds to 5 O), 2.49 Å"], "energy_from_the_same_zero_eV": -0.14}], "structure": {"about": "In Å, from the slab's nearest atom, with z along the outward normal.", "cell_ang": [[11.866, 0.0, 0.0], [0.0, 11.866, 0.0], [0.0, 0.0, 21.0]], "adsorbate": ["C -0.52 0.03 2.35", "O -1.10 0.05 3.31"], "nearest_atoms_of_the_slab": ["Mg 0.00 0.00 0.00", "O -1.51 1.49 0.00", "O -1.51 -1.49 0.00", "O 1.47 1.49 -0.01", "O 1.47 -1.49 -0.01", "Mg -2.99 0.00 -0.06", "Mg -0.01 2.97 -0.05", "Mg -0.01 -2.97 -0.05", "Mg 2.95 0.00 -0.05", "O -0.02 0.00 -2.12"]}}, "orbital_levels_from_the_vacuum_eV": {"about": "A thin slab's edges differ from a thick crystal's, and may be those of either face. An empty level within 1.2 eV of the vacuum is left out.", "r²SCAN+rVV10": {"clean_slab_over_the_whole_zone": {"highest_filled": -5.45, "lowest_empty": -1.36}, "free_adsorbate": {"highest_filled": -9.43, "lowest_empty": -1.61}, "with_the_adsorbate_on_the_mesh": {"highest_filled": -5.42, "lowest_empty": -1.84, "shares_of_those_on_the_adsorbate": [0.0, 0.89]}}, "HSE06": {"clean_slab_over_the_whole_zone": {"highest_filled": -6.1, "lowest_empty": -1.22}, "free_adsorbate": {"highest_filled": -10.32}, "with_the_adsorbate_on_the_mesh": {"highest_filled": -6.07, "lowest_empty": -1.29, "shares_of_those_on_the_adsorbate": [0.0, 0.83]}}}, "runs_below": "They are those on the slab with its adsorbate, and any that ran out of memory. The references' had like inputs, and are left out with their warnings. The first steps were stopped after six on purpose, which the DFT code can call a failure.", "run_times": ["search for poses with the learned potential PET-MAD-S 1.6.0 and D3 (98 atoms): 539 s on 16 vCPUs (Intel Xeon).", "r²SCAN+rVV10 first steps from several poses in the DFT code, 3 runs (98 atoms): 126 to 304 s each on 8 vCPUs (AMD EPYC).", "r²SCAN+rVV10 relaxation, 3 runs (98 atoms): 31 to 75 s each on 8 vCPUs (AMD EPYC).", "r²SCAN+rVV10 forces at displaced structures, for vibrations, in the DFT code (98 atoms): 474 s on 8 vCPUs (AMD EPYC).", "r²SCAN+rVV10 single point, 3 runs (98 atoms): 107 to 161 s each on 8 vCPUs (AMD EPYC).", "rev-vdW-DF2 and RPBE single points (98 atoms): 39 s on 8 vCPUs (AMD EPYC).", "HSE06 single point (98 atoms): 12 s on one H200.", "ωB97M-V single point (98 atoms): 22 s on one H200."]}